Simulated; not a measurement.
{"formula": "Ca2FePtO6", "space_group": "P2_1/c", "property": "magnetic ground state among collinear orders", "method": {"name": "r²SCAN+U (U = 2.5 eV on Fe)", "program": "dft", "known_error": "On oxides and halides with a U in our tests, it told rightly whether a magnet has a net moment or is an antiferromagnet in 158 of 184, missed measured ordered moments by 0.3 μB on average, and gave an order to 10 of 11 that really have none. Its competing phases and elements may have used one too. Put on one zero, their energies agreed within 0.13 meV per atom in nine of ten, but about one magnetic run in fifty ended in another state."}, "notes": ["The moments are spins alone, and a site's is that within a sphere whose radius is about 0.4 of its atom's shortest bond.", "A label such as O1 counts that element's sites, in the structure's order.", "The values with spin–orbit coupling rest on a further run, with no atom moved and the spins started along c. All the others leave it out."], "caution": "Some of these results are doubtful; see the notes after them.", "structure": {"cell": {"a": 5.378, "b": 5.535, "c": 9.346, "beta": 125.05}, "sites": [["Ca", "4e", 0.2639, 0.0564, 0.75], ["Fe", "2a", 0, 0, 0], ["Pt", "2d", 0.5, 0, 0.5], ["O", "4e", 0.1577, 0.0266, 0.2503], ["O", "4e", 0.2487, 0.703, 0.0483], ["O", "4e", 0.3499, 0.2038, 0.0476]], "relaxed_in": "r²SCAN+U (U = 2.5 eV on Fe)", "starting_structure": "a calculated one from the Alexandria database"}, "values": {"magnetic_order": "antiferromagnetic", "kind_of_order_is_decided_in_this_method": true, "net_moment_μB_per_formula_unit": 0.0, "site_moments_μB": {"Fe": [3.89, -3.89], "Pt": [0.15, -0.15], "O1": [0.1, -0.1, 0.02, -0.02], "O2": [0.09, -0.09, 0.03, -0.03], "O3": [0.12, -0.12, 0.0]}, "with_spin_orbit": {"sizes_of_spin_moments_μB": {"Fe": 3.9, "Pt": 0.02}}, "without_it_on_the_same_k_points": {"sizes_of_spin_moments_μB": {"Fe": 3.89, "Pt": 0.15}}, "list_of_orders": [{"order": "spins opposed in all of the Fe–Fe pairs at 5.38 Å and half at 5.44 Å (0.1 μB on Pt)", "energy_meV_per_magnetic_atom": -14.4}, {"order": "the ground state's order (spins opposed in half of the Fe–Pt pairs at 3.83 Å, half at 3.86 Å, all of the Fe–Fe pairs at 5.38 Å and half at 5.44 Å)", "energy_meV_per_magnetic_atom": -13.9}, {"order": "spins opposed in none of the Fe–Fe pairs at 5.38 Å and half at 5.44 Å (0.1 μB on Pt)", "energy_meV_per_magnetic_atom": -13.3}, {"order": "parallel spins (0.4 μB on Pt)", "energy_meV_per_magnetic_atom": 0}]}, "ground_state": {"method": "r²SCAN+U", "program": "dft", "energy_above_hull_meV_per_atom": 21}, "notes_on_the_results": {"notes": ["By their coarse meshes of k-points, the list's energies can be several meV off.", "Spins are opposed in half of the Fe–Pt pairs at 3.83 Å and in half at 3.86 Å. The spins form (100) layers 2.2 Å apart, two up and two down. The pairs that O bridges at over 140° are Fe–O–Pt at 3.83 Å (150°) and 3.86 Å (149 to 150°), half opposed.", "This is the lowest state found from 21 collinear starts. The list's distances and energies, per Fe or Pt atom, are from rougher runs with fewer k-points, on the structure relaxed from parallel spins. With the two compared states relaxed and with the full k-points, this state lies 15.3 meV per Fe or Pt atom below parallel spins. The order that is lowest in the list has no final run to set against this one, so the pattern of the opposed spins is in doubt. The list leaves out further states, from −9.0 up.", "The electrons with a U may settle in several states, and this is the lowest that a search found in this cell.", "The crystal comes out as a metal with its U, which suits insulators: a U favours moments, and an order of charges or orbitals that would open a gap can be missed."]}}